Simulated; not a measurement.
{"material": "amorphous SiO₂/largely crystalline HfO₂ with an oxide layer of Al, at 3.6×10¹⁴ cations/cm²", "family": "thinner and thicker dipole layers between amorphous silica and largely crystalline hafnia", "design": {"dopant": "Al", "codopant": null, "share": 50, "cations": 4}, "added_cations_1e14_per_cm2": {"Al": 3.63}, "method": "Learned potentials made this structure. NEP89 quenched the two films, and PET-MAD relaxed them, and then, with every mass set to 25 u, melted the middle of the stack at 5000 K, held it at 3200 K for 4.5 ps, cooled it to 1400 K in 9 ps and then to 100 K, and relaxed it. r²SCAN at 500 eV (PAW, Γ point, dipole correction) then relaxed it for up to 12 steps, towards 0.12 eV/Å. Atoms tagged 0 stayed where the potentials put them, and those tagged 2 moved as one body. The undoped stacks' and crystalline oxides' values were calculated beforehand in the DFT code, with the same PAW files. A threshold shift is the vacuum step of a blank, which is the same stack with a layer of HfO₂, less this stack's. The blank's layer has as many cations as this one. What HSE06 adds to the blank is taken from a blank with eight. No cell was tested for whether bonds still join the silica to the hafnia.", "check_against_measurements": "At this dose the method failed its check. With La, Al and Y, mean shifts from the blank were 0.165 V off, where predicting no shift gives 0.166, though the three came out in the measured order. From the stack with no layer, which wasn't the check's zero, they were 0.05 V off. The measured values were interpolated or scaled from other doses, and the other elements and quantities are unchecked at this one. Measured with Al alone, in other stacks: +40 mV for each 10¹⁴/cm² (Suarez-Segovia et al., IEEE Electron Device Letters), and +0.12 V for 0.56 nm of its oxide (Zheng et al., IEEE Transactions on Electron Devices, 2022).", "limits": "There is no silicon channel, gate metal or fixed charge, and the layer was put at the interface by hand. The potentials have no explicit long-range electrostatics. PET-MAD's energies favour large dipoles more than r²SCAN's do, so it probably exaggerates differences between layers. The slab's free faces can set its gap. The melt's height is fixed by an assumed volume for each oxide, which the added thickness mostly repeats.", "note": "This is one small glass. Its step scatters from glass to glass by 0.6 to 1.2 V, depending on the layer, so only the mean of many is a prediction. A state's shares are as the DFT code divides it among the atoms, and another division would give other shares.", "zero_of_the_shifts": "The blank only adds HfO₂ to HfO₂, which should shift nothing, yet its vacuum step lies 0.21 ± 0.05 V from that of the stack with no layer, for an unknown cause. So the zero of these shifts is unsure by about that much, and those from the blank were mostly more negative than the measured ones.", "threshold_shift_of_all_cells_V": {"mean": 0.254, "standard_error": 0.081, "cells": 128, "mean_from_the_stack_with_no_layer": 0.468}, "r2SCAN": {"vacuum_step_hafnia_less_silica_eV": -1.622, "slab_gap_eV": 4.553, "highest_filled_state_shares": {"O": 0.95, "Si": 0.0, "Hf": 0.05, "Al": 0.0}, "lowest_empty_state_shares": {"O": 0.4, "Si": 0.0, "Hf": 0.6, "Al": 0.0}, "threshold_shift_V": -0.334, "largest_force_left_eV_per_angstrom": 0.227, "dopants": {"Al": {"effective_coordination_number": 4.13, "oxygen_bond_angstrom": 1.8, "share_of_its_oxygens_on_Si": 0.31, "share_of_its_oxygens_on_Hf": 0.88}}, "Si_O_Si_bridges": 43, "oxygens_on_one_Si": 10, "O_O_bonds": 0}, "structure_from_the_learned_potentials": {"cell_angstrom": [10.5, 10.5, 28.0], "elements": "O O O O O Si O Si O O O O Si O Si O Si O Si O O O O Si O Si Si Si O Si O O O Si O Si Si O Si Si O O Si O O Si O Si O O O O O O O Si Si O O O O Si O O O O O O Si O O Si O O O O Hf O Hf Hf Hf Hf O O O O O O O Hf O O O O O O Hf O Hf Hf O O O O O O Hf O O O O Hf O Hf O O O Hf O Hf O O O O Hf O O O O O Hf Hf Hf O O Hf Hf O O Hf O Hf Hf Hf O O O Al O Al O Al O Al", "tags": "1110100010101001100111111110100100011111110100100011001110100000010000101121112222212122212111212212111121221121212122222211221222121111121121121111111111", "positions_angstrom": [[3.569, 2.061, 10.063], [2.709, 7.672, 10.114], [5.313, 7.288, 11.029], [7.817, 4.798, 8.253], [2.391, 3.764, 11.688], [1.522, 1.25, 6.502], [5.402, 3.393, 7.996], [4.64, 0.647, 6.633], [5.801, 1.856, 12.569], [2.52, 8.545, 5.682], [4.237, 4.662, 10.077], [1.077, 5.396, 6.983], [4.266, 0.647, 9.662], [9.558, 6.74, 8.214], [8.636, 4.002, 7.097], [9.37, 1.25, 9.77], [3.72, 7.495, 11.37], [3.071, 0.876, 6.388], [10.462, 2.067, 8.855], [3.558, 8.706, 12.385], [0.548, 7.855, 13.706], [7.583, 6.921, 9.796], [1.093, 10.42, 14.035], [8.553, 4.554, 11.722], [8.294, 2.989, 11.484], [0.184, 9.206, 14.549], [6.169, 0.371, 12.112], [1.106, 8.886, 6.399], [7.125, 5.339, 11.766], [4.436, 5.568, 6.001], [0.708, 10.421, 5.939], [0.87, 2.756, 10.014], [4.964, 9.688, 6.0], [10.241, 6.297, 6.795], [1.336, 2.779, 5.896], [5.539, 3.01, 13.647], [3.72, 4.644, 11.649], [7.732, 0.387, 11.67], [0.955, 1.303, 13.216], [8.883, 1.478, 11.333], [3.274, 6.122, 12.093], [9.389, 5.125, 10.434], [2.011, 4.146, 6.529], [9.998, 1.351, 12.484], [1.316, 8.785, 8.026], [4.153, 4.334, 8.481], [1.989, 1.22, 11.96], [5.995, 3.208, 6.472], [0.04, 7.7, 6.017], [4.352, 5.691, 7.622], [9.425, 4.889, 13.096], [9.111, 9.56, 14.507], [7.597, 3.036, 6.366], [9.241, 5.176, 6.127], [2.966, 10.198, 9.577], [2.186, 2.396, 10.876], [6.866, 6.89, 11.246], [9.753, 3.099, 7.838], [7.594, 7.819, 12.347], [5.626, 4.54, 5.607], [3.855, 8.33, 7.921], [4.02, 8.399, 6.291], [4.667, 7.1, 5.555], [5.421, 1.825, 5.868], [1.115, 1.322, 8.047], [5.284, 0.082, 10.782], [2.792, 3.655, 7.882], [5.012, 0.698, 8.217], [2.661, 8.774, 8.943], [3.067, 4.83, 5.487], [4.672, 4.104, 12.836], [8.626, 5.834, 9.182], [0.159, 0.774, 16.798], [5.666, 0.486, 18.831], [2.177, 2.042, 22.512], [3.854, 6.183, 16.793], [3.846, 9.794, 18.443], [5.477, 8.392, 18.396], [7.427, 8.44, 22.085], [2.175, 5.854, 20.99], [0.426, 8.441, 22.088], [0.427, 3.19, 22.087], [7.427, 6.967, 20.697], [7.408, 0.556, 16.817], [0.426, 9.692, 20.503], [7.847, 5.704, 16.835], [0.427, 1.718, 20.697], [5.678, 7.295, 22.511], [0.427, 4.441, 20.504], [5.074, 7.86, 16.45], [9.174, 9.734, 22.458], [7.083, 8.399, 16.41], [0.26, 6.315, 17.155], [1.106, 5.469, 14.828], [9.175, 2.042, 22.511], [9.141, 8.503, 18.104], [3.927, 8.44, 22.088], [7.425, 1.717, 20.697], [5.538, 1.586, 16.768], [5.676, 5.853, 20.989], [3.397, 8.269, 15.183], [1.617, 3.796, 17.005], [5.719, 5.34, 18.801], [9.128, 0.428, 18.808], [2.176, 7.293, 22.513], [8.81, 6.666, 14.726], [5.675, 0.604, 20.986], [9.176, 7.293, 22.512], [4.64, 10.166, 16.586], [2.125, 0.314, 18.839], [3.924, 4.44, 20.506], [9.024, 1.773, 17.175], [7.426, 9.691, 20.501], [1.985, 7.188, 16.199], [3.924, 9.69, 20.504], [2.459, 8.402, 17.81], [2.174, 9.735, 22.461], [2.176, 0.605, 20.988], [0.427, 6.968, 20.698], [9.176, 0.605, 20.986], [5.676, 2.044, 22.512], [5.676, 4.485, 22.463], [5.91, 9.83, 13.373], [5.667, 7.55, 14.497], [7.426, 3.189, 22.088], [3.926, 1.718, 20.698], [2.183, 5.498, 18.942], [3.926, 6.966, 20.701], [7.424, 4.44, 20.504], [2.173, 4.484, 22.464], [7.52, 4.426, 18.411], [9.176, 5.854, 20.988], [7.292, 9.554, 18.208], [9.668, 3.442, 15.744], [9.334, 3.263, 18.487], [0.445, 4.641, 18.356], [3.901, 4.676, 18.246], [9.176, 4.483, 22.46], [7.165, 3.08, 16.956], [8.251, 4.669, 15.102], [5.677, 9.735, 22.46], [0.434, 9.826, 18.07], [7.588, 8.319, 14.266], [3.926, 3.189, 22.088], [4.415, 2.871, 17.766], [1.262, 2.55, 14.164], [0.614, 8.776, 16.1], [4.486, 8.722, 13.799], [6.897, 3.785, 14.102], [0.959, 3.741, 15.353], [9.098, 5.76, 18.913], [9.108, 6.884, 17.465], [4.998, 2.313, 15.002], [10.38, 6.27, 13.841]]}, "structure_after_r2SCAN": {"cell_angstrom": [10.5, 10.5, 28.0], "elements": "O O O O O Si O Si O O O O Si O Si O Si O Si O O O O Si O Si Si Si O Si O O O Si O Si Si O Si Si O O Si O O Si O Si O O O O O O O Si Si O O O O Si O O O O O O Si O O Si O O O O Hf O Hf Hf Hf Hf O O O O O O O Hf O O O O O O Hf O Hf Hf O O O O O O Hf O O O O Hf O Hf O O O Hf O Hf O O O O Hf O O O O O Hf Hf Hf O O Hf Hf O O Hf O Hf Hf Hf O O O Al O Al O Al O Al", "tags": "1110100010101001100111111110100100011111110100100011001110100000010000101121112222212122212111212212111121221121212122222211221222121111121121121111111111", "positions_angstrom": [[3.572, 2.056, 10.079], [2.693, 7.702, 10.129], [5.256, 7.186, 11.013], [7.817, 4.798, 8.253], [2.368, 3.751, 11.706], [1.522, 1.25, 6.502], [5.402, 3.393, 7.996], [4.64, 0.647, 6.633], [5.627, 1.854, 12.392], [2.52, 8.545, 5.682], [4.173, 4.69, 10.056], [1.077, 5.396, 6.983], [4.245, 0.639, 9.645], [9.558, 6.74, 8.214], [8.636, 4.002, 7.097], [9.365, 1.23, 9.746], [3.695, 7.517, 11.394], [3.071, 0.876, 6.388], [10.462, 2.067, 8.855], [3.603, 8.757, 12.374], [0.603, 7.791, 14.105], [7.574, 6.906, 9.799], [1.056, 10.366, 13.984], [8.58, 4.535, 11.654], [8.293, 2.98, 11.425], [0.153, 9.274, 14.714], [6.098, 0.366, 12.051], [1.106, 8.886, 6.399], [7.181, 5.365, 11.79], [4.436, 5.568, 6.001], [0.708, 10.421, 5.939], [0.863, 2.753, 10.019], [4.964, 9.688, 6.0], [10.241, 6.297, 6.795], [1.336, 2.779, 5.896], [5.406, 3.005, 13.484], [3.643, 4.705, 11.611], [7.669, 0.407, 11.645], [0.9, 1.257, 13.18], [8.85, 1.455, 11.294], [3.145, 6.16, 12.08], [9.421, 5.116, 10.39], [2.011, 4.146, 6.529], [9.948, 1.282, 12.45], [1.316, 8.785, 8.026], [4.153, 4.334, 8.481], [1.962, 1.205, 11.952], [5.995, 3.208, 6.472], [0.04, 7.7, 6.017], [4.352, 5.691, 7.622], [9.453, 4.862, 13.008], [9.073, 9.497, 14.55], [7.597, 3.036, 6.366], [9.241, 5.176, 6.127], [2.929, 10.22, 9.54], [2.181, 2.389, 10.88], [6.824, 6.886, 11.228], [9.753, 3.099, 7.838], [7.464, 7.911, 12.289], [5.626, 4.54, 5.607], [3.855, 8.33, 7.921], [4.02, 8.399, 6.291], [4.667, 7.1, 5.555], [5.421, 1.825, 5.868], [1.115, 1.322, 8.047], [5.261, -0.015, 10.72], [2.792, 3.655, 7.882], [5.012, 0.698, 8.217], [2.661, 8.774, 8.943], [3.067, 4.83, 5.487], [4.707, 4.233, 12.717], [8.626, 5.834, 9.182], [-0.301, 0.942, 16.538], [5.303, 0.582, 18.547], [1.733, 2.23, 22.215], [3.498, 5.823, 16.356], [3.574, 9.838, 18.084], [5.28, 8.522, 18.166], [6.983, 8.627, 21.788], [1.731, 6.041, 20.693], [-0.018, 8.628, 21.791], [-0.017, 3.377, 21.79], [6.983, 7.154, 20.4], [7.066, 0.545, 16.495], [-0.018, 9.879, 20.206], [7.458, 5.643, 16.461], [-0.017, 1.906, 20.4], [5.234, 7.482, 22.214], [-0.017, 4.629, 20.208], [4.756, 7.439, 16.495], [8.73, 9.921, 22.162], [7.126, 8.138, 16.459], [-0.253, 6.459, 16.785], [1.008, 5.373, 14.723], [8.732, 2.23, 22.214], [8.908, 8.671, 18.028], [3.483, 8.627, 21.791], [6.982, 1.904, 20.4], [5.164, 1.635, 16.54], [5.232, 6.041, 20.692], [3.238, 8.095, 15.038], [1.322, 3.868, 16.968], [5.22, 5.548, 18.396], [8.667, 0.656, 18.575], [1.732, 7.48, 22.216], [8.647, 6.713, 14.447], [5.232, 0.792, 20.69], [8.732, 7.48, 22.216], [4.274, 10.321, 16.25], [1.772, 0.24, 18.515], [3.48, 4.627, 20.209], [8.569, 1.931, 16.936], [6.982, 9.878, 20.204], [1.748, 7.109, 15.96], [3.48, 9.877, 20.207], [2.902, 8.046, 17.475], [1.73, 9.922, 22.164], [1.732, 0.792, 20.691], [-0.017, 7.155, 20.401], [8.732, 0.792, 20.689], [5.232, 2.231, 22.215], [5.232, 4.673, 22.166], [5.867, 9.891, 13.375], [5.564, 7.64, 14.562], [6.982, 3.376, 21.791], [3.483, 1.905, 20.401], [1.712, 5.73, 18.63], [3.482, 7.154, 20.404], [6.98, 4.628, 20.207], [1.729, 4.672, 22.167], [7.046, 4.563, 18.125], [8.733, 6.041, 20.692], [7.007, 9.66, 17.995], [9.45, 3.53, 15.597], [8.897, 3.46, 18.235], [-0.052, 4.874, 18.069], [3.34, 4.611, 17.981], [8.732, 4.67, 22.164], [6.725, 3.053, 16.868], [8.092, 4.726, 14.817], [5.233, 9.922, 22.164], [-0.068, 10.078, 17.927], [7.44, 8.411, 14.198], [3.482, 3.376, 21.792], [3.969, 2.84, 17.569], [1.149, 2.487, 14.152], [0.648, 8.981, 16.267], [4.382, 8.827, 13.891], [6.848, 3.575, 13.977], [0.769, 3.688, 15.289], [8.575, 5.986, 18.599], [8.556, 7.135, 17.126], [4.679, 2.393, 14.77], [10.292, 6.266, 13.824]]}, "run_times": ["melt and quench of 2 cells with the learned potential PET-MAD, 64 runs (154 atoms): 1,910 to 7,190 s each on 4 vCPUs (AMD EPYC, Intel Xeon).", "r²SCAN relaxation, 128 runs (154 atoms): 103 to 840 s each on 16 vCPUs (AMD EPYC, Intel Xeon).", "HSE06 single point, 4 runs (154 atoms): 361 to 595 s each on 16 vCPUs (AMD EPYC)."]}